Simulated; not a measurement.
{"formula": "Na2ZnSnO4", "space_group": "P2/m", "property": "band gap", "method": {"name": "HSE06, without phonons or spin–orbit coupling, but for the values that name the coupling", "program": "dft", "known_error": "In our tests on 31 oxides and halides of Zn, Cd, Ga, In, Ge, Sn or Sb, HSE06's gap was nearly always narrower than the measured one, by 0.55 eV on average."}, "notes": ["The change that spin–orbit coupling makes to the gap is from HSE06 made self-consistent with it.", "Coordinates of k are in the reciprocal axes of the conventional cell."], "values": {"band_gap_eV": 3.38, "gap_type": "indirect, but nearly direct", "valence_top_at": "zone-boundary point k = (0, 0, 0.5)", "conduction_bottom_at": "Γ", "least_direct_gap_eV": 3.41, "least_direct_gap_at": "Γ", "band_gap_with_spin_orbit_eV": 3.38, "least_direct_gap_with_spin_orbit_eV": 3.41}, "structure": {"cell": {"a": 5.413, "b": 3.136, "c": 5.677, "beta": 108.72}, "sites": [["Na", "1a", 0, 0, 0], ["Na", "1e", 0.5, 0.5, 0], ["Zn", "1f", 0, 0.5, 0.5], ["Sn", "1g", 0.5, 0, 0.5], ["O", "2m", 0.2464, 0, 0.7017], ["O", "2n", 0.2732, 0.5, 0.286]], "relaxed_in": "r²SCAN", "starting_structure": "a calculated one, made by putting other elements into a structure from the Materials Project or the Crystallography Open Database and relaxing it with the learned potential PET-OMat"}, "ground_state": {"method": "r²SCAN", "program": "dft", "energy_above_hull_meV_per_atom": 32, "band_gap_eV": 2.26, "band_gap_with_spin_orbit_eV": 2.27, "magnetic_order": "none"}, "run_times": {"this_property": ["HSE06 single point with band energies (8 atoms, 96 k-points, bands at 4 k-points): 12 s on 16 vCPUs (AMD EPYC).", "HSE06 single point (8 atoms, 48 k-points): 10 s on 16 vCPUs (AMD EPYC).", "HSE06+SOC single point (8 atoms, 48 k-points): 23 s on 16 vCPUs (AMD EPYC).", "Together these used 12 vCPU-minutes."]}}